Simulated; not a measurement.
{"film": "amorphous In–Ga oxide (In:Ga = 1:2)", "defect": "one H in an oxygen vacancy", "method": "Plane-wave PAW DFT in VASP 6.6.1, with the potentials In_d, Ga_d_GW, Zn, O and H, at 450 eV, in a periodic amorphous cell of about 72 metal atoms, made self-consistent at the one k-point (¼, ¼, ¼). Each run begins with a rough one in PBEsol, which in a charged cell gives a BRMIX warning, as it starts from neutral atoms. Every run is a single point at a structure that r²SCAN relaxed in our DFT code, in a cell that a learned potential had quenched. A defect's structure is a minimum from a search about one site. It needn't be the lowest there, nor its charge the stable one. The cell has one defect for about 100 O, and a uniform background cancels any charge. Its O are matched to the perfect film's by the least movement, which also names any vacant site, and a distance from the defect is from the nearest of that site and its H. r²SCAN and LAK are meta-GGAs, and HSE06 is a screened hybrid. A hyperfine coupling, as ESR or ENDOR sees it, is between the cell's one unpaired electron and a nucleus, with the atoms at rest, scalar relativity and no spin–orbit coupling. It has an isotropic (Fermi contact) part and a dipolar one, and its principal values include both. The core's polarisation is included for O, and left out for the metals. The nuclear g-factors are 5.586 for ¹H, −0.758 for ¹⁷O, 1.231 for ¹¹⁵In, 1.344 for ⁶⁹Ga and 0.350 for ⁶⁷Zn, from PySCF's table. An atom's spin is that within its own sphere, so the atoms' spins add up to less than one, and H's small sphere holds only about 37% of a neutral H atom's. The spread is the share of the atoms over which the spin lies, by the participation ratio of their spins' sizes. The pattern's standard deviation is that in field of all the ESR lines together, resolved splittings included, from the couplings of all the cell's In, Ga and H, taken as those isotopes, over all directions, at a g of 2 and in a much greater field. It isn't one line's width, and where one nucleus gives most of it, ESR may see separate lines. In, Ga and Zn count as bonded to O within 2.65, 2.35 and 2.5 Å, and to H within 2.45, 2.2 and 2.25, and H to O within 1.3.", "film's_making": "The film is modelled by 8 cubic, periodic and stoichiometric cells of 180 atoms, with no surface and no hydrogen of their own. A learned potential cooled each from a melt, at 10 K/ps from 1,900 to 700 K, at no pressure. r²SCAN relaxed the cells to zero pressure, though a cube keeps a shear stress of about 1 GPa, and aged them: it put a vacancy (neutral, and +2) or a proton at each O, or a hydride beside each metal atom, relaxed, undid that and relaxed again, and kept any form that was over 0.04 eV lower with no O–O or metal–metal bond. A wider search can still find lower ones. A sputtered or ALD film isn't made so, and its structure may differ.", "known_errors": "Such a form is almost never the stable one, and many sites have none. Of about 2,100, 99% lay over the mean of the two neighbouring charges in HSE06, and a neutral H atom by 1.7 to 3.2 eV. In eight small radicals in r²SCAN, each element's largest principal values were on average within 3% of those of PySCF with all electrons. In another, whose spin lies in a p orbital of O, r²SCAN's isotropic part there was 50% too large, and HSE06's 4%. At a Zn with spin in its d shell, the core's term that is left out can exceed the isotropic coupling. In six defects' cells in r²SCAN, four k-points moved the largest isotropic coupling by at most 3%, though in three the gap closed, so a larger cell, which wasn't tried, might not hold the electron so. LAK's and HSE06's values are at r²SCAN's structure, and would differ at their own. No second code has repeated a film.", "lab_check": "Against the largest principal values at ten nuclei, of interstitial Zn in ZnSe, H in CaF₂, muonium in MgO and the radicals ZnH, GaO and InO, HSE06's median miss was 5%, with eight within 30%, which passes our bars of 15% and three quarters. r²SCAN's was 5%, and LAK's 6%. But the only Ga and In among them, in GaO and InO, were 46 and 68% too small in HSE06, 30 and 44% in r²SCAN, and 10 and 12% in LAK. We found no measured coupling of a vacancy, or in a film.", "series": "Hyperfine couplings: single H atoms in oxygen vacancies in amorphous In–Ga oxide (In:Ga = 1:2)", "cell": {"name": "cell 2, site 164", "atoms_with_no_defect": "In24 Ga48 O108", "side_Å": 13.1, "film's_density_g/cm³": 5.82}, "charge": "0", "hydrogen_is": "H on metal", "metals_about_the_vacant_site_in_the_perfect_film": "In2Ga", "atoms_within_4_Å_of_the_defect_or_described_below,_by_their_numbers_in_this_cell,_xyz_in_Å": "the vacant site: -0.31 -0.44 -0.17; H 179: 0.00 0.00 0.00; Ga 46: 1.24 -0.89 0.59; In 7: -1.15 1.71 -0.08; In 1: -1.80 -2.07 -0.42; O 164: -2.64 0.03 -0.23; O 97: 0.69 -1.01 2.34; O 102: 2.70 0.17 0.31; O 163: 1.44 -0.50 -2.36; O 84: 0.82 2.75 -0.18; O 171: -0.59 1.81 -2.26; O 167: 1.87 -2.47 -0.26; Ga 35: -0.16 0.18 -3.10; O 144: -1.77 -0.67 -2.94; O 178: -1.89 1.65 1.97; Ga 69: 1.68 -2.38 -2.11; In 21: -0.85 0.21 3.38; Ga 25: 2.83 2.07 0.07; O 78: -2.53 -0.76 2.58; Ga 24: -3.53 0.47 1.43; O 166: -2.08 -3.44 1.14; Ga 68: -3.63 -0.30 -2.06; O 134: -3.63 -2.16 -1.41; O 157: 0.27 -3.05 -3.08; In 18: 1.36 -3.47 -5.01; In 3: -3.27 -2.74 2.66", "electrons": "one more than O²⁻, OH⁻, H⁻ and H₂ need", "spin's_spread": {"r²SCAN": 0.02, "LAK": 0.02, "HSE06": 0.017}, "atom_with_the_most_spin_in_its_sphere": {"r²SCAN": "In 1", "LAK": "In 1", "HSE06": "In 1"}, "nuclei,_which_are_any_H_and_the_atoms_with_the_most_spin_or_contact_density": [{"nucleus": "¹H of atom 179", "neighbours_(and_how_many_O_each_metal_has)": "Ga at 1.63 Å (3 O), In at 2.06 Å (5 O); nearest O at 2.64 and 2.65 Å", "spin_in_s,_p_and_d": {"r²SCAN": "0.015 0.001 0.000", "LAK": "0.015 0.001 0.000", "HSE06": "0.013 0.001 0.000"}, "isotropic_coupling_MHz": {"r²SCAN": 59.9, "LAK": 60.3, "HSE06": 52.2}, "principal_values_MHz": {"r²SCAN": [55.6, 57.0, 67.0], "LAK": [56.0, 57.3, 67.5], "HSE06": [47.7, 49.0, 60.0]}}, {"nucleus": "¹¹⁵In of atom 1", "neighbours": "O at 2.09, 2.09 and 2.28 Å; nearest metal Ga at 3.04 Å", "from_the_defect_Å": 2.22, "in_the_perfect_film": "O at 2.06, 2.11, 2.12, 2.14 and 2.31 Å; nearest metal Ga at 3.08 Å", "moved_from_there_Å": 0.69, "spin_in_s,_p_and_d": {"r²SCAN": "0.236 0.098 -0.002", "LAK": "0.247 0.101 -0.007", "HSE06": "0.270 0.095 0.002"}, "isotropic_coupling_MHz": {"r²SCAN": 7598, "LAK": 7875, "HSE06": 7772}, "principal_values_MHz": {"r²SCAN": [7504, 7505, 7785], "LAK": [7772, 7776, 8078], "HSE06": [7674, 7677, 7966]}}, {"nucleus": "¹⁷O of atom 166", "neighbours_(and_how_many_O_each_metal_has)": "Ga at 1.81 Å (4 O), In at 2.05 Å (6 O), In at 2.09 Å (3 O)", "from_the_defect_Å": 3.72, "in_the_perfect_film": "Ga at 1.80 Å (4 O), In at 2.06 Å (5 O), In at 2.09 Å (6 O)", "moved_from_there_Å": 0.04, "spin_in_s,_p_and_d": {"r²SCAN": "0.008 0.069 0.000", "LAK": "0.008 0.073 0.000", "HSE06": "0.009 0.069 0.000"}, "isotropic_coupling_MHz": {"r²SCAN": -71, "LAK": -72, "HSE06": -73}, "principal_values_MHz": {"r²SCAN": [-57, -57, -98], "LAK": [-58, -59, -98], "HSE06": [-58, -59, -100]}}, {"nucleus": "¹⁷O of atom 164", "neighbours_(and_how_many_O_each_metal_has)": "Ga at 1.94 Å (5 O), Ga at 2.10 Å (6 O), In at 2.25 Å (5 O), In at 2.28 Å (3 O)", "from_the_defect_Å": 2.38, "in_the_perfect_film": "Ga at 1.89 Å (5 O), Ga at 2.01 Å (6 O), In at 2.14 Å (5 O), In at 2.24 Å (6 O)", "moved_from_there_Å": 0.31, "spin_in_s,_p_and_d": {"r²SCAN": "0.003 0.042 0.000", "LAK": "0.003 0.043 0.000", "HSE06": "0.003 0.043 0.000"}, "isotropic_coupling_MHz": {"r²SCAN": -25.9, "LAK": -28.0, "HSE06": -26.0}, "principal_values_MHz": {"r²SCAN": [-17.3, -17.7, -42.7], "LAK": [-19.8, -20.5, -43.7], "HSE06": [-17.2, -17.6, -43.3]}}, {"nucleus": "¹¹⁵In of atom 7", "neighbours": "O at 2.13, 2.18, 2.22, 2.25 and 2.26 Å; H at 2.06 Å; nearest metal Ga at 3.08 Å", "from_the_defect_Å": 2.06, "in_the_perfect_film": "O at 2.17, 2.19, 2.23, 2.24, 2.25 and 2.26 Å; nearest metal Ga at 3.10 Å", "moved_from_there_Å": 0.13, "spin_in_s,_p_and_d": {"r²SCAN": "0.003 0.005 0.002", "LAK": "0.002 0.005 0.002", "HSE06": "0.003 0.005 0.002"}, "isotropic_coupling_MHz": {"r²SCAN": 80.4, "LAK": 68.9, "HSE06": 77.5}, "principal_values_MHz": {"r²SCAN": [73.3, 74.3, 93.6], "LAK": [61.6, 62.6, 82.6], "HSE06": [70.4, 71.4, 90.8]}}, {"nucleus": "¹¹⁵In of atom 3", "neighbours": "O at 2.05, 2.11, 2.13, 2.13, 2.16 and 2.39 Å; nearest metal Ga at 3.10 Å", "from_the_defect_Å": 4.7, "in_the_perfect_film": "O at 2.09, 2.12, 2.14, 2.15, 2.18 and 2.28 Å; nearest metal Ga at 3.09 Å", "moved_from_there_Å": 0.1, "spin_in_s,_p_and_d": {"r²SCAN": "0.002 0.001 0.001", "LAK": "0.002 0.001 0.001", "HSE06": "0.002 0.001 0.001"}, "isotropic_coupling_MHz": {"r²SCAN": 61.6, "LAK": 48.4, "HSE06": 51.4}, "principal_values_MHz": {"r²SCAN": [59.1, 59.4, 66.2], "LAK": [45.9, 46.2, 53.1], "HSE06": [49.0, 49.3, 56.0]}}, {"nucleus": "¹¹⁵In of atom 18", "neighbours": "O at 2.04, 2.10, 2.17, 2.26, 2.37 and 2.41 Å; nearest metal Ga at 2.96 Å", "from_the_defect_Å": 5.94, "in_the_perfect_film": "O at 2.04, 2.09, 2.18, 2.28, 2.31 and 2.40 Å; nearest metal Ga at 2.95 Å", "moved_from_there_Å": 0.01, "spin_in_s,_p_and_d": {"r²SCAN": "0.002 0.001 0.000", "LAK": "0.002 0.001 0.000", "HSE06": "0.002 0.001 0.000"}, "isotropic_coupling_MHz": {"r²SCAN": 64.9, "LAK": 52.0, "HSE06": 48.9}, "principal_values_MHz": {"r²SCAN": [63.5, 63.7, 67.6], "LAK": [50.3, 50.5, 55.1], "HSE06": [47.6, 47.7, 51.4]}}], "ESR_pattern's_standard_deviation_mT": {"whole": {"r²SCAN": 779.9, "LAK": 808.3, "HSE06": 797.7}, "without_the_nucleus_that_adds_most": {"r²SCAN": 15.4, "LAK": 12.3, "HSE06": 13.0}}, "run_times": ["r²SCAN single point with spin, and hyperfine couplings, in VASP (180 atoms): 1,401 s on 16 vCPUs (Intel Xeon).", "LAK single point with spin, and hyperfine couplings, in VASP (180 atoms): 1,873 s on 16 vCPUs (AMD EPYC).", "HSE06 single point with spin, and hyperfine couplings, in VASP (180 atoms): 3,798 s on 32 vCPUs (AMD EPYC)."]}